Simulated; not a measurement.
{"formula": "RhSnS4", "space_group": "C2/m", "property": "electric field gradients and quadrupole couplings", "method": {"name": "r²SCAN+rVV10", "program": "dft", "known_error": "In our tests on 74 crystals, 83 quadrupole couplings of various elements lay typically 10% from the measured ones, and within 25% four times in five, though small ones can be far off."}, "notes": ["The gradients are for atoms at rest. Vzz is the tensor's principal value of largest size. A coupling is the size of eQVzz/h, for the isotope's tabulated quadrupole moment Q (Stone, IAEA, INDC(NDS)-0833, 2021). A site's number counts its element's sites in the structure's order.", "Spin–orbit coupling is left out, which can move the gradients at and beside Sn. In our tests it moved some heavy elements' by next to nothing, and Bi's in Bi₂Se₃ by over half."], "caution": "Some of these results are doubtful; see the notes after them.", "structure": {"cell": {"a": 10.99, "b": 3.549, "c": 6.312, "beta": 103.25}, "sites": [["Rh", "2a", 0, 0, 0], ["Sn", "2d", 0, 0.5, 0.5], ["S", "4i", 0.1284, 0, 0.3554], ["S", "4i", 0.3804, 0, 0.1]], "relaxed_in": "r²SCAN+rVV10", "starting_structure": "a calculated one from the Alexandria database"}, "values": {"sites": {"Rh": {"Vzz_1e21_V_per_m2": -5.38, "asymmetry": 0.02}, "Sn": {"Vzz_1e21_V_per_m2": -5.84, "asymmetry": 0.94}, "S1": {"Vzz_1e21_V_per_m2": -3.77, "asymmetry": 0.02, "Vzz_axis": "along a", "isotope": "33S", "quadrupole_coupling_size_MHz": 6.33, "highest_NQR_line_MHz": 3.16}, "S2": {"Vzz_1e21_V_per_m2": -2.51, "asymmetry": 0.13, "Vzz_axis": "towards a neighbouring Sn", "isotope": "33S", "quadrupole_coupling_size_MHz": 4.21, "highest_NQR_line_MHz": 2.11}}}, "ground_state": {"method": "r²SCAN+rVV10", "program": "dft", "energy_above_hull_meV_per_atom": 104, "magnetic_order": "none"}, "notes_on_the_results": {"notes": ["By Löwdin's projections, S1's p orbital along the axis of Vzz holds 1.57 electrons, and the two across it 1.45 each on average; S2's p orbital along the axis of Vzz holds 1.49 electrons, and the two across it 1.45 each on average. These counts move charge from anions to cations, so they compare only between sites with like neighbours, and to about 0.03 electron. In our tests an imbalance of under 0.2 electron followed the gradient poorly.", "At Rh and Sn, a coarser mesh of k-points may change the gradient by up to a quarter, or by 0.04 × 10²¹ V/m² where it is small.", "Where the asymmetry is near 1, Vzz's sign and axis say little."]}, "run_times": {"this_property": ["r²SCAN+rVV10 single point with electric field gradients, 2 runs (6 atoms): 12 s (1,600 k-points) and 17 s (3,456 k-points) on 16 vCPUs (AMD EPYC).", "r²SCAN+rVV10 single point (6 atoms, 784 k-points): 8 s on 16 vCPUs (AMD EPYC).", "Together these used 9.9 vCPU-minutes."]}}